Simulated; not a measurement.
{"formula": "Ag3(AsF6)I2", "space_group": "C2/m", "property": "orbital make-up of the electronic states", "method": {"name": "r²SCAN+rVV10, with Löwdin's projections of the states", "program": "our DFT code", "known_error": "In our tests on 61 crystals, our DFT code and VASP agreed within 0.05 eV on a centre and 1 point on a share nine times in ten, but another choice of orbitals often changes a share by 10 to 60% of itself, and typically moves a centre by 0.1 eV, or by 0.3 for an early metal's d and 0.7 for a metal's p."}, "notes": ["Our DFT code projects the states on free atoms' orbitals, made orthogonal by Löwdin's method, and our own script averages over energy, so counts and shares are approximate.", "A shell's centre is the mean energy of the middle 80% of its filled states, over all its element's atoms, and its marks are the means around their 10% and 90% points. Its count includes its share of the bonds, so a formally empty shell has one too.", "What a shell has below the lowest energy that is counted, as in the 2s bands of N, O and F, is left out, so its count can be short.", "Energies are from the valence-band top, and states are counted down to −12 eV, or −17 for As 4s. A shell may have gaps between its marks, so its centre is a mean and needn't be a level. Weight in a distant band can pull a mark far out, and the centre too.", "The shares of the highest filled and the lowest empty state are means over any states that are degenerate with them. Those within 0.3 eV can differ, since a flatter band nearby can outweigh that state.", "These states are calculated without spin–orbit coupling, which would split I 5p.", "The remaining notes are on the crystal's structure and ground state.", "r²SCAN+rVV10 puts Cu's and Ag's filled d levels too high, so such a compound's gap is typically 1 to 2 eV too narrow, and can close."], "caution": "Some of these results are doubtful; see the notes after them.", "values": {"filled_shells": {"Ag 4d": {"electrons_per_atom": 9.9, "centre_eV": -2.74, "lower_mark_eV": -4.1, "upper_mark_eV": -1.6}, "As 4s": {"electrons_per_atom": 0.6, "centre_eV": -11.85, "lower_mark_eV": -11.9, "upper_mark_eV": -11.8}, "As 4p": {"electrons_per_atom": 0.9, "centre_eV": -8.08, "lower_mark_eV": -8.1, "upper_mark_eV": -7.1}, "I 5p": {"electrons_per_atom": 5.3, "centre_eV": -2.6, "lower_mark_eV": -4.7, "upper_mark_eV": -0.7}, "F 2p": {"electrons_per_atom": 5.6, "centre_eV": -5.29, "lower_mark_eV": -8.2, "upper_mark_eV": -3.8}}, "shares_within_0.3_eV_of_the_valence_band_top_percent": {"I 5p": 54, "Ag 4d": 34, "F 2p": 1, "the rest": 11}, "shares_within_0.3_eV_of_the_conduction_band_bottom_percent": {"As 4s": 10, "I 5p": 8, "F 2p": 8, "Ag 4d": 5, "the rest": 69}, "shares_of_the_highest_filled_state_percent": {"I 5p": 51, "Ag 4d": 34, "F 2p": 1, "the rest": 14}, "shares_of_the_lowest_empty_state_percent": {"As 4s": 10, "F 2p": 7, "I 5p": 7, "Ag 4d": 6, "the rest": 70}}, "structure": {"cell": {"a": 13.788, "b": 7.182, "c": 4.653, "beta": 91.01}, "sites": [["Ag", "2a", 0, 0, 0], ["Ag", "4f", 0.25, 0.25, 0.5], ["As", "2d", 0, 0.5, 0.5], ["I", "4i", 0.1911, 0, 0.0973], ["F", "4i", 0.3991, 0, 0.7198], ["F", "8j", 0.0548, 0.3272, 0.7109]], "relaxed_in": "r²SCAN+rVV10", "starting_structure": "a calculated one from the Alexandria database"}, "ground_state": {"method": "r²SCAN+rVV10", "program": "our DFT code", "energy_above_hull_meV_per_atom": 0, "magnetic_order": "none"}, "notes_on_the_results": {"notes": ["The rest of the states lies in shells that aren't named, such as most elements' outer s, or in no orbital, as between the atoms. At the conduction-band bottom it is so large that the named shells are a poor description. Most metals' empty p shells aren't projected on, so their neighbours' counts and shares take in part of that weight."]}, "run_times": {"this_property": ["Our DFT code, r²SCAN+rVV10 single point with density of states (12 atoms, 96 k-points, 972-point k-mesh for the density of states): 36 s on 16 vCPUs (Intel Xeon)."]}}